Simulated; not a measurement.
{"formula": "Ca2Bi2Se5", "space_group": "P-3m1", "property": "lattice thermal conductivity", "of": {"temperature_K": 300}, "method": {"name": "the phonons' Boltzmann equation with three-phonon, four-phonon and isotope scattering, and wave-like tunnelling between branches, on forces from r²SCAN+rVV10", "program": "The DFT code, phono3py 4.13 and FourPhonon 1.3, with our own scripts for the force constants", "known_error": "In our test of r²SCAN+rVV10 near 300 K on 14 crystals of layers or chains, and none of molecules, it was typically a factor of 1.4 from the measured value, and mostly too high."}, "notes": ["The crystal is taken as perfectly ordered, and any mixing of its elements on one kind of site, as in a solid solution, would usually lower the conductivity, and greatly if their masses differ widely.", "The conductivity is a mean over directions, for the perfect lattice as it is at 0 K, whether or not that survives to this temperature.", "The force constants were fitted to the forces in 100 randomly displaced supercells, with Born charges found by perturbation theory with r²SCAN.", "Across weak bonds the value is the least sure: in three layered crystals, other random supercells moved it by 11 to 24%, and the ratio of the best direction to the worst by up to 37%.", "The strongest bonds set the cubic forces' share, which says little of a loosely held atom.", "The carriers' medians are weighted by the heat that each mode carries, and that of the free path needn't be the product of the other two. These medians follow whichever modes still carry the heat, so more scattering can raise them.", "The carriers' speed along a direction is only its part that way, and the figures that name no direction are of the mean.", "Branches are counted from the lowest at each wavevector.", "The phonons' mesh has 1,445 wavevectors, and a listed mode's share of the heat is that of all its equivalent wavevectors together. The modes nearest Γ also stand for the longer waves that the mesh misses, so their shares, and those of the lowest frequencies, depend on the mesh.", "Tunnelling between branches is in the conductivity, and is left out of the shares of the heat and of the medians.", "An element's sites are numbered in the order in which the structure lists them.", "Wavevectors q are in the reciprocal axes of the conventional cell.", "The vibrations are calculated without spin–orbit coupling, which can shift them with such heavy atoms.", "The remaining notes are on the crystal's structure and ground state.", "The ground state's two gaps alone don't show whether spin–orbit coupling has inverted the bands.", "Without spin–orbit coupling, the gap in r²SCAN+rVV10 of a compound of Pb, Bi or Po can be far wider than the real one, as it is in PbTe and Bi₂Te₃.", "With spin–orbit coupling a gap in r²SCAN+rVV10 is usually too narrow, unless the bands are inverted, so it needn't be nearer the real one than the gap without."], "values": {"conductivity_W_per_m_K": 2.4, "conductivity_by_axis_W_per_m_K": {"a": 3.2, "b": 3.2, "c": 0.81}, "isotopically_pure_conductivity_W_per_m_K": 2.4, "conductivity_in_100_nm_grains_W_per_m_K": 1.7, "conductivity_by_axis_within_one_100_nm_grain_W_per_m_K": {"a": 2.3, "b": 2.3, "c": 0.44}, "frequency_below_which_heat_is_carried_in_100_nm_grains_cm-1": {"50%": 51, "90%": 137}, "percent_of_heat_by_the_lowest_three_branches_in_100_nm_grains": 41, "lattice_thermal_diffusivity_mm2_per_s": 1.7, "isochoric_heat_capacity_MJ_per_m3_K": 1.44, "heat_carriers": {"median_free_path_nm": 23, "median_speed_km_per_s": 1.6, "median_lifetime_ps": 13, "percent_of_heat_capacity_that_carries_half_the_heat": 1.6}, "heat_carriers_along_the_best_direction": {"median_speed_km_per_s": 1.3, "median_lifetime_ps": 12, "percent_of_heat_capacity_that_carries_half_the_heat": 1.3}, "heat_carriers_along_the_worst_direction": {"median_speed_km_per_s": 0.86, "median_lifetime_ps": 85, "percent_of_heat_capacity_that_carries_half_the_heat": 0.1}, "frequency_below_which_heat_is_carried_cm-1": {"50%": 37, "90%": 113}, "percent_of_heat_by_frequency_cm-1": {"0 to 20": 22, "20 to 40": 31, "40 to 60": 19, "60 to 80": 12, "80 to 100": 5, "100 to 120": 3, "120 to 140": 2, "140 to 160": 2, "over 160": 4}, "percent_of_heat_by_branch": {"1": 21, "2": 15, "3": 19, "4": 8, "5": 10, "6": 8, "7 to 27": 19}, "modes_that_carry_the_most_heat": [{"branch": 3, "at": "q = (1/17, 0, 0)", "equivalent_wavevectors": 6, "frequency_cm-1": 21, "speed_km_per_s": 3.8, "lifetime_ps": 50, "percent_of_heat": 4.4}, {"branch": 2, "at": "q = (0, 1/17, 1/5)", "equivalent_wavevectors": 6, "frequency_cm-1": 12, "speed_km_per_s": 1.9, "lifetime_ps": 210, "percent_of_heat": 3.6}, {"branch": 3, "at": "q = (1/17, 0, 1/5)", "equivalent_wavevectors": 6, "frequency_cm-1": 22, "speed_km_per_s": 3.1, "lifetime_ps": 72, "percent_of_heat": 3.5}, {"branch": 1, "at": "q = (0, 1/17, 1/5)", "equivalent_wavevectors": 6, "frequency_cm-1": 10, "speed_km_per_s": 1.4, "lifetime_ps": 250, "percent_of_heat": 2.5}, {"branch": 1, "at": "q = (1/17, 0, 0)", "equivalent_wavevectors": 6, "frequency_cm-1": 10, "speed_km_per_s": 2.1, "lifetime_ps": 85, "percent_of_heat": 2.4}, {"branch": 3, "at": "q = (0, 0, 1/5)", "equivalent_wavevectors": 2, "frequency_cm-1": 11, "speed_km_per_s": 2.7, "lifetime_ps": 200, "percent_of_heat": 2.2}, {"branch": 2, "at": "q = (1/17, 0, 0)", "equivalent_wavevectors": 6, "frequency_cm-1": 12, "speed_km_per_s": 2.3, "lifetime_ps": 63, "percent_of_heat": 2.0}, {"branch": 1, "at": "q = (1/17, 1/17, 1/5)", "equivalent_wavevectors": 12, "frequency_cm-1": 17, "speed_km_per_s": 1.9, "lifetime_ps": 57, "percent_of_heat": 1.6}], "heat_capacity_weighted_anharmonic_linewidth_percent_of_frequency": 1.9, "cubic_forces_at_classical_thermal_displacements_percent_of_harmonic": 20, "four_phonon_percent_of_heat_carrying_phonons_scattering": 7, "tunnelling_percent_of_conductivity": 7}, "structure": {"cell": {"a": 4.163, "c": 16.638}, "sites": [["Ca", "2d", "1/3", "2/3", 0.1027], ["Bi", "2c", 0, 0, 0.3227], ["Se", "1a", 0, 0, 0], ["Se", "2d", "1/3", "2/3", 0.4147], ["Se", "2d", "1/3", "2/3", 0.7955]], "relaxed_in": "r²SCAN+rVV10", "starting_structure": "a calculated one, made by putting other elements into a structure from the Materials Project or the Crystallography Open Database and relaxing it with the learned potential PET-OMat"}, "ground_state": {"method": "r²SCAN+rVV10", "program": "dft", "energy_above_hull_meV_per_atom": 15, "magnetic_order": "none"}, "notes_on_the_results": {"notes": ["The conductivity would be 7% higher without four-phonon scattering, and 3% lower in the relaxation-time approximation.", "Our own correction for the longest sound waves, which phono3py's mesh samples poorly, gives 9% of the conductivity.", "The grains' walls are taken to scatter every phonon. The conductivity in grains includes 0.16 W/(m K) of tunnelling, which was calculated again with the walls' scattering added to the modes' widths. The values by axis within one grain include tunnelling.", "Tunnelling isn't calculated again for the mean values without four-phonon scattering and with one isotope of each element, but is held at 0.16 W/(m K).", "By the fitted force constants, the lowest optical mode at Γ is 26 cm⁻¹, moving the atoms mostly perpendicular to c, with 76% of its kinetic energy on Bi and 23% on Se (17% on Se2); and the lowest mode of the waves that double the cell, at A, is 14 cm⁻¹, moving the atoms mostly perpendicular to c, with 49% of its kinetic energy on Bi and 41% on Se (17% on Se3 and 15% on Se2). Under 40 cm⁻¹ the fit can be off by tens of cm⁻¹, and can hide a weak instability. A mode can be low because its atoms are heavy, so these shares needn't show which atom is held most loosely.", "A separate calculation of its harmonic spectrum, by frozen waves, found no imaginary mode at its own wavevectors."]}, "run_times": {"this_property": ["Drawing of randomly displaced supercells: 1 s on 4 vCPUs (AMD EPYC).", "r²SCAN+rVV10 single point, 84 runs: from 6 s (36 atoms, 6 k-points) to 52 s (45 atoms, 24 k-points) on 16 vCPUs (AMD EPYC), summing to 18 min.", "r²SCAN+rVV10 single point, 20 runs: from 23 s (27 atoms, 8 k-points) to 36 s (27 atoms, 9 k-points) on 4 vCPUs (AMD EPYC), summing to 10 min.", "r²SCAN DFPT permittivity and Born charges with their ground state (9 atoms, 144 k-points, further k-points of its own for the field's response): 68 s on 4 vCPUs (Intel Xeon 6975P-C).", "phono3py and FourPhonon, phonon Boltzmann transport with three-phonon scattering and randomly sampled four-phonon processes, after a fit of force constants to given forces (9 atoms, 1,445 three-phonon q-points): 6.7 min on 16 vCPUs (AMD EPYC).", "Together these used 7.3 vCPU-hours."]}}